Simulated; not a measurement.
{"formula": "Cs4NpBr7", "space_group": "C2/m", "property": "magnetic ground state among collinear orders", "method": {"name": "r²SCAN+rVV10", "program": "dft", "known_error": "On compounds of Ce, Yb and the actinides in our tests, it told rightly whether a magnet has a net moment or is an antiferromagnet in 29 of 41, and gave moments to 30 of 43 that have no magnetic order."}, "notes": ["The moments are spins alone, and a site's is that within a sphere whose radius is about 0.4 of its atom's shortest bond.", "The values with spin–orbit coupling rest on a further run, with no atom moved and the spins started along c. All the others leave it out. A small change in an actinide's spin doesn't show that the coupling matters little.", "A partly filled 5f shell has several states in r²SCAN, and a calculation can end in one that is up to 0.1 eV per atom above the lowest, with another gap and another ranking of the magnetic orders.", "The moments on neptunium are the spins alone, without the orbital moment, which opposes the spin and is usually as large or larger. The real moments on neptunium, and their order, may be quite different, or they may vanish.", "r²SCAN puts the filled 5f levels of neptunium too high and the empty ones too low, so the real gap may be much wider than r²SCAN's, as it was by 1.5 to 2 eV in our tests of three dioxides.", "With spin–orbit coupling a gap in r²SCAN+rVV10 is usually too narrow, so it needn't be nearer the real one than the gap without."], "caution": "Some of these results are doubtful; see the notes after them.", "structure": {"cell": {"a": 17.86, "b": 5.863, "c": 12.027, "beta": 124.05}, "sites": [["Cs", "4i", 0.2687, 0, 0.6621], ["Cs", "4i", 0.4239, 0, 0.2343], ["Np", "2a", 0, 0, 0], ["Br", "2b", 0, 0.5, 0], ["Br", "4i", 0.0772, 0, 0.2804], ["Br", "4i", 0.172, 0, 0.0334], ["Br", "4i", 0.3608, 0, 0.4597]], "relaxed_in": "r²SCAN+rVV10", "starting_structure": "a calculated one from the Alexandria database"}, "values": {"magnetic_order": "ferromagnetic", "kind_of_order_is_decided_in_this_method": false, "net_moment_μB_per_formula_unit": 4.0, "magnetisation_T": 0.089, "site_moments_μB": {"Np": 3.74}, "with_spin_orbit": {"sizes_of_spin_moments_μB": {"Np": 3.61}, "net_spin_moment_μB_per_formula_unit": 3.88}, "without_it_on_the_same_k_points": {"sizes_of_spin_moments_μB": {"Np": 3.74}, "net_spin_moment_μB_per_formula_unit": 4.0}, "list_of_orders": [{"order": "parallel spins", "energy_meV_per_magnetic_atom": 0}, {"order": "spins opposed in none of the Np–Np pairs at 5.86 Å, none at 9.40 Å and all at 10.62 Å", "energy_meV_per_magnetic_atom": 0.0}, {"order": "spins opposed in none of the Np–Np pairs at 5.86 Å, all at 9.40 Å and none at 10.62 Å", "energy_meV_per_magnetic_atom": 0.1}, {"order": "spins opposed in none of the Np–Np pairs at 5.86 Å, all at 9.40 Å and all at 10.62 Å", "energy_meV_per_magnetic_atom": 0.1}, {"order": "spins opposed in all of the Np–Np pairs at 5.86 Å, half at 9.40 Å and half at 10.62 Å", "energy_meV_per_magnetic_atom": 1.9}]}, "ground_state": {"method": "r²SCAN+rVV10", "program": "dft", "energy_above_hull_meV_per_atom": 66}, "notes_on_the_results": {"notes": ["By their coarse meshes of k-points, the list's energies can be several meV off.", "The magnetic order is undecided, since the lowest states are too close to rank with confidence. One of them has opposed spins and no net moment, and the values are for another. The pairs that Br bridges at over 140° are Np–Br–Np at 5.86 Å (180°).", "This is the lowest state found from five collinear starts. The list's distances and energies, per Np, are from rougher runs with fewer k-points, on the structure relaxed from parallel spins. With the full k-points, and relaxed only where that promised a gain, the best other state lies within 0.1 meV per Np of it. In the rougher runs, an opposed order at +1.9 meV per Np has a gap in r²SCAN+rVV10 that is 0.15 eV wider than parallel spins'."]}}